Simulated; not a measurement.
{"formula": "ScPt3Zn2", "space_group": "P4/mmm", "property": "electric field gradients and quadrupole couplings", "method": {"name": "r²SCAN", "program": "dft", "known_error": "These runs use's own PAW data, which differ from the ground state's."}, "notes": ["The gradients are for atoms at rest. Vzz is the tensor's principal value of largest size. A coupling is the size of eQVzz/h, for the isotope's tabulated quadrupole moment Q (Stone, IAEA, INDC(NDS)-0833, 2021). A site's number counts its element's sites in the structure's order.", "Spin–orbit coupling is left out, which can move the gradients at and beside Pt. In our tests it moved some heavy elements' by next to nothing, and Bi's in Bi₂Se₃ by over half."], "caution": "Some of these results are doubtful; see the notes after them.", "values": {"sites": {"Sc": {"Vzz_1e21_V_per_m2": -2.95, "asymmetry": 0.0, "isotope": "45Sc", "quadrupole_coupling_size_MHz": 15.7, "highest_NQR_line_MHz": 3.36}, "Pt1": {"Vzz_1e21_V_per_m2": 2.01, "asymmetry": 0.0, "Vzz_axis": "along c"}, "Pt2": {"Vzz_1e21_V_per_m2": 4.36, "asymmetry": 0.0, "Vzz_axis": "along c"}, "Zn": {"Vzz_1e21_V_per_m2": -0.71, "asymmetry": 0.0, "isotope": "67Zn", "quadrupole_coupling_size_MHz": 2.08, "highest_NQR_line_MHz": 0.625}}}, "structure": {"cell": {"a": 2.955, "c": 10.396}, "sites": [["Sc", "1a", 0, 0, 0], ["Pt", "1d", 0.5, 0.5, 0.5], ["Pt", "2h", 0.5, 0.5, 0.1831], ["Zn", "2g", 0, 0, 0.3433]], "relaxed_in": "r²SCAN", "starting_structure": "a calculated one from the Alexandria database"}, "ground_state": {"method": "r²SCAN", "program": "dft", "energy_above_hull_meV_per_atom": 69, "magnetic_order": "none"}, "notes_on_the_results": {"notes": ["At Pt1, a coarser mesh of k-points changes the gradient by 6%.", "By Löwdin's projections in the DFT code, Pt1's d orbitals hold 9.32 electrons, and dxy + dx²−y² − (dxz + dyz)/2 − dz² is −0.05, with z along the axis of Vzz; Pt2's d orbitals hold 9.13 electrons, and dxy + dx²−y² − (dxz + dyz)/2 − dz² is −0.05, with z along the axis of Vzz. These counts move charge from anions to cations, so they compare only between sites with like neighbours, and to about 0.03 electron. A positive imbalance makes Vzz more positive, but uneven p orbitals, which aren't counted, often outweigh it.", "The gradient at Pt1 and Pt2 is what is left of large parts that cancel.", "At Sc and Zn, a coarser mesh of k-points may change the gradient by up to a quarter, or by 0.04 × 10²¹ V/m² where it is small.", "We haven't compared a gradient at Pt1 and Pt2 with measurement, so the known error doesn't cover it."]}, "run_times": {"this_property": ["r²SCAN single point with electric field gradients (6 atoms, 4,410 k-points): 77 s on 4 vCPUs (Intel Xeon).", "r²SCAN single point with electric field gradients on a coarser k-mesh as a check (6 atoms, 2,048 k-points): 21 s on 4 vCPUs (Intel Xeon).", "r²SCAN single point (6 atoms, 972 k-points): 29 s on 4 vCPUs (Intel Xeon).", "Together these used 8.5 vCPU-minutes."]}}